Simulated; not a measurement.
{"formula": "Ta2Rh5Ge", "space_group": "Pbam", "property": "optical response and colour of a metal", "method": {"name": "r²SCAN", "program": "dft", "known_error": "In our tests on 21 metals, its reflectance near 633 nm missed the measured one by 4 percentage points in the median, but by 19 to 28 in copper, TiN and AuAl₂, and in an earlier test by 38 in VN."}, "notes": ["The spectrum is that of independent particles, without local fields or spin–orbit coupling. The free electrons' damping isn't calculated, but taken as 0.1 eV. The transitions between bands are smeared by 0.1 eV, and their lifetimes, which would smooth peaks and dips, are left out.", "A reflectance is a flat surface's at normal incidence, and the colour is that of its mirror reflection in daylight. They and ε are means over polarisations. The film is free-standing and has that mean ε, and the sunlight is AM1.5G. The sphere is far smaller than the wavelength, and a value for a range is a mean over photon energy. The dip is the lowest clear local minimum from 390 to 750 nm, and its place is only rough.", "The lowest plasmon is taken as the first energy at which ε₁ rises through zero with an ε₂ under 2, or under 5 if that zero is sharp. The strongest peak of energy loss can lie far higher. Over 8 eV ε₁ often grazes zero, so the plasmon can be many eV wide, and another zero could have counted. Its energy hasn't been tested against measurement."], "structure": {"cell": {"a": 5.475, "b": 10.714, "c": 3.987}, "sites": [["Ta", "4g", 0.1778, 0.1425, 0], ["Rh", "2b", 0, 0, 0.5], ["Rh", "4g", 0.1892, 0.3932, 0], ["Rh", "4h", 0.0661, 0.7446, 0.5], ["Ge", "2d", 0, 0.5, 0.5]], "relaxed_in": "r²SCAN", "starting_structure": "a calculated one from the Alexandria database"}, "values": {"unscreened_plasma_energy_of_free_electrons_eV": 2.59, "least_unscreened_plasma_energy_over_polarisations_eV": 2.45, "polarisation_of_plasmon_and_onset": "none, as they are those of the mean ε", "lowest_plasmon_eV": 14.65, "interband_onset_eV": null, "reflectance_percent": {"450 nm": 53, "550 nm": 53, "633 nm": 51, "650 nm": 50}, "permittivity_at_633_nm": {"ε1": 20, "ε2": 22}, "dip_in_reflectance": {"wavelength_nm": 670, "reflectance_percent": 50}, "interband_ε2": {"0.5 eV": 31, "0.75 eV": 32, "1 eV": 27, "1.25 eV": 25, "1.5 eV": 24, "2 eV": 23, "3 eV": 29, "5 eV": 12}, "colour_CIELAB": {"L*": 78, "a*": -1, "b*": 0, "C*": 1}, "sunlight_absorbed_by_an_opaque_piece_percent": 46, "daylight_through_a_10_nm_film_percent": 16, "width_of_hyperbolic_range_eV": 0.0, "absorption_of_a_small_sphere_in_water_um2_per_um3": {"400 to 700 nm": 6.5, "700 to 1350 nm": 3.3}, "mean_interband_ε2_from_800_to_2500_nm": 28}, "ground_state": {"method": "r²SCAN", "program": "dft", "energy_above_hull_meV_per_atom": 13, "magnetic_order": "none"}, "notes_on_the_results": {"notes": ["The free electrons' plasma energy is 2.59 eV (2.6 along a, 2.7 along b and 2.5 along c). The mean ε₁ first rises through zero at 0.40 eV, but with an ε₂ of 46 that is too damped to count as a plasmon. The lowest zero that is sharp, or has little loss, is the plasmon at 14.65 eV.", "Up to 8 eV, the mean ε₂ of the transitions between bands has a local peak of 33 at 3.3 eV. It is already over 1 at 0.3 eV, the lowest energy that is looked at, so no onset is given. A clear window, in which it stays under 1 just above the plasmon, is looked for only where the plasmon lies under 5 eV.", "At 633 nm, depending on the polarisation, it reflects 50% along a, 53% along b and 50% along c, a contrast of 3 points.", "The absorption of a small sphere of it in water has no strong, clear peak between 0.5 and 5 eV, but rises to 41 μm² per μm³ by 5 eV. The sphere's plasmon needs ε₁ near −3.5 and a small ε₂.", "From 3.31 eV to 3.66 eV, ε₁ is negative for one polarisation and positive for another. But to count as hyperbolic it has to be larger in size than ε₂ in both, and no such range is 0.05 eV wide. Within that stretch it comes nearest at 3.44 eV, where ε is 3.2 + 30i along a, 1.2 + 32i along b and −3.6 + 32i along c."]}, "run_times": {"this_property": ["r²SCAN single point with independent-particle optics (16 atoms, 240 k-points, 120-point k-mesh for the optics, 270 bands, k·p interpolation between the k-points): 4.0 min on 4 vCPUs (Intel Xeon)."]}}